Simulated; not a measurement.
{"material": "amorphous SiO₂/largely crystalline HfO₂ with an oxide layer of 75% In and 25% La", "family": "dipole layers between amorphous silica and largely crystalline hafnia", "design": {"dopant": "La", "codopant": "In", "share": 75}, "added_cations_1e14_per_cm2": {"In": 5.44, "La": 1.81}, "method": "Learned potentials made this structure. NEP89 quenched the two films, and PET-MAD relaxed them, and then, with every mass set to 25 u, melted the middle of the stack at 5000 K, held it at 3200 K for 4.5 ps, cooled it to 1400 K in 9 ps and then to 100 K, and relaxed it. r²SCAN at 500 eV (PAW, Γ point, dipole correction) then relaxed it for up to 12 steps, towards 0.12 eV/Å. Atoms tagged 0 stayed where the potentials put them, and those tagged 2 moved as one body. The undoped stacks' and crystalline oxides' values were calculated beforehand in the DFT code, with the same PAW files. A threshold shift is the vacuum step of a blank, which is the same stack with a layer of HfO₂, less this stack's.", "check_against_measurements": "This method missed its check: for six elements, differences between mean shifts were 0.32 V off, where 0.25 was allowed and predicting no change gives 0.44. That supports a large change's direction, and not its size. The other quantities are unchecked. No measured shift was compared for In.", "limits": "There is no silicon channel, gate metal or fixed charge, and the layer was put at the interface by hand. The potentials have no explicit long-range electrostatics. PET-MAD's energies favour large dipoles more than r²SCAN's do, so it probably exaggerates differences between layers. The slab's free faces can set its gap. The melt's height is fixed by an assumed volume for each oxide, which the added thickness mostly repeats.", "note": "This is one small glass. Its step scatters from glass to glass by 0.6 to 1.2 V, depending on the layer, so only the mean of many is a prediction. A state's shares are as the DFT code divides it among the atoms, and another division would give other shares.", "zero_of_the_shifts": "The blank only adds HfO₂ to HfO₂, which should shift nothing, yet its vacuum step lies 0.26 ± 0.05 V from that of the stack with no layer, for an unknown cause. So the zero of these shifts is unsure by about that much, and those from the blank were mostly more negative than the measured ones. This layer's mean shift is negative from the blank and positive from the stack with no layer, so the calculation doesn't show which way it moves a threshold.", "threshold_shift_of_all_cells_V": {"mean": -0.252, "standard_error": 0.069, "cells": 127, "mean_from_the_stack_with_no_layer": 0.016}, "r2SCAN": {"vacuum_step_hafnia_less_silica_eV": -0.873, "slab_gap_eV": 3.459, "highest_filled_state_shares": {"O": 0.96, "Si": 0.0, "Hf": 0.04, "In": 0.0, "La": 0.0}, "lowest_empty_state_shares": {"O": 0.55, "Si": 0.04, "Hf": 0.04, "In": 0.36, "La": 0.01}, "threshold_shift_V": -0.496, "largest_force_left_eV_per_angstrom": 0.068, "dopants": {"In": {"effective_coordination_number": 4.71, "oxygen_bond_angstrom": 2.128, "share_of_its_oxygens_on_Si": 0.48, "share_of_its_oxygens_on_Hf": 0.48}, "La": {"effective_coordination_number": 6.35, "oxygen_bond_angstrom": 2.462, "share_of_its_oxygens_on_Si": 0.46, "share_of_its_oxygens_on_Hf": 0.69}}, "Si_O_Si_bridges": 41, "oxygens_on_one_Si": 14, "O_O_bonds": 0}, "structure_from_the_learned_potentials": {"cell_angstrom": [10.5, 10.5, 29.0], "elements": "O O Si O O O O Si Si O O Si O O O Si O O Si Si Si O O Si O O O Si O O Si Si O O O O O Si Si O O O Si Si O O Si O O Si O O O O O O O O O Si O Si Si O O O O Si Si O O Si Hf O O O Hf Hf O O O Hf O Hf O Hf Hf O O Hf Hf O O O O Hf O O O O Hf Hf O Hf Hf O O O O O O O O O Hf Hf Hf Hf O O O O O Hf O O Hf O O O O Hf O O O Hf Hf O O O Hf O O O O O In O In O O O La In La O In In O O O O In O", "tags": "10001011101011000110110111110011001110110101000100010101111001010000100011221212111121222222212221121212211211221112122212211111111212221122122111111111111111111111", "positions_angstrom": [[8.609, 1.419, 11.18], [0.514, 7.755, 8.058], [7.578, 5.099, 6.097], [5.448, 2.96, 7.451], [0.684, 1.437, 10.682], [6.96, 9.418, 5.88], [2.114, 6.084, 9.274], [7.534, 1.952, 14.772], [3.473, 0.022, 9.492], [1.35, 4.02, 5.512], [2.796, 8.33, 12.392], [0.034, 3.964, 6.497], [8.233, 3.4, 14.652], [3.506, 5.788, 11.607], [3.249, 5.728, 5.743], [6.077, 6.374, 8.35], [7.47, 6.648, 5.523], [9.552, 4.452, 12.175], [9.745, 1.716, 10.046], [3.808, 7.034, 6.507], [7.092, 1.656, 11.681], [6.483, 3.104, 11.341], [5.039, 7.69, 5.678], [6.699, 7.438, 11.055], [3.15, 3.126, 13.21], [7.145, 8.782, 10.205], [6.2, 0.578, 10.869], [5.155, 5.586, 14.752], [6.71, 7.757, 7.784], [0.316, 5.029, 7.688], [6.283, 10.038, 9.625], [2.989, 9.975, 12.588], [4.504, 6.445, 7.881], [2.979, 3.756, 7.584], [8.697, 0.85, 15.264], [4.147, 10.222, 13.674], [9.666, 3.337, 9.74], [4.164, 3.02, 8.408], [10.184, 4.522, 10.737], [6.899, 9.36, 16.193], [4.05, 3.232, 5.26], [10.086, 5.963, 9.958], [5.555, 2.891, 5.844], [8.363, 10.0, 16.19], [9.461, 0.794, 8.691], [3.743, 1.508, 8.816], [9.966, 0.881, 7.161], [4.764, 9.558, 9.359], [0.534, 10.145, 6.849], [2.902, 4.169, 5.992], [2.411, 9.718, 8.588], [6.271, 6.286, 9.937], [6.595, 4.036, 5.332], [6.977, 1.442, 13.322], [0.008, 2.388, 6.884], [5.269, 7.788, 11.769], [1.391, 4.248, 10.938], [6.336, 6.017, 15.731], [3.172, 0.166, 11.089], [0.559, 6.25, 8.699], [9.084, 4.483, 5.931], [3.958, 7.198, 12.466], [1.488, 8.949, 7.502], [3.923, 3.961, 9.862], [8.576, 0.774, 6.351], [6.12, 1.372, 5.669], [6.996, 5.216, 7.632], [7.029, 0.372, 6.606], [2.714, 5.049, 10.347], [2.605, 8.134, 6.616], [6.599, 0.377, 8.23], [6.583, 7.89, 6.159], [1.858, 1.847, 18.258], [5.488, 9.047, 19.986], [6.478, 5.488, 23.732], [1.559, 0.24, 21.926], [4.367, 3.853, 19.581], [2.67, 8.987, 22.208], [0.197, 5.204, 19.375], [9.336, 3.738, 21.728], [0.782, 2.848, 14.281], [1.807, 5.554, 18.249], [0.183, 8.955, 19.748], [9.366, 3.701, 19.6], [4.036, 1.99, 23.696], [1.7, 8.934, 18.314], [0.084, 0.237, 23.313], [4.089, 0.241, 21.732], [9.285, 1.99, 23.688], [2.673, 1.99, 22.217], [7.92, 5.487, 22.204], [9.283, 5.493, 23.684], [6.48, 8.983, 23.733], [2.937, 1.934, 20.042], [1.227, 1.988, 23.74], [5.335, 0.234, 23.317], [4.087, 3.737, 21.733], [2.914, 7.215, 18.148], [0.602, 0.19, 17.949], [6.806, 3.735, 21.925], [4.319, 7.319, 19.626], [5.333, 7.235, 23.31], [0.216, 2.088, 19.56], [5.334, 3.736, 23.318], [7.922, 1.987, 22.21], [8.276, 5.435, 20.1], [1.322, 5.22, 16.237], [1.556, 3.738, 21.927], [5.425, 5.602, 19.648], [8.202, 9.039, 20.027], [9.334, 7.237, 21.721], [6.806, 0.236, 21.923], [5.76, 3.786, 17.962], [9.434, 5.871, 15.029], [6.829, 2.145, 18.169], [0.081, 3.738, 23.316], [6.844, 8.968, 18.428], [2.67, 5.49, 22.21], [1.226, 5.49, 23.734], [9.338, 0.242, 21.725], [5.466, 7.623, 17.936], [4.084, 7.235, 21.726], [6.479, 1.984, 23.736], [4.4, 0.285, 19.682], [5.455, 2.098, 19.764], [2.919, 8.998, 20.068], [9.659, 0.219, 19.528], [2.872, 3.751, 18.086], [3.142, 0.102, 18.082], [2.919, 5.473, 20.072], [0.709, 2.726, 16.81], [0.081, 7.237, 23.308], [8.08, 7.246, 18.119], [1.553, 7.238, 21.916], [4.036, 8.986, 23.683], [7.92, 8.986, 22.202], [2.418, 3.484, 15.382], [1.7, 8.831, 16.171], [6.804, 7.237, 21.915], [1.228, 8.984, 23.733], [9.466, 7.143, 19.547], [9.285, 8.988, 23.678], [4.035, 5.49, 23.688], [8.134, 1.917, 19.903], [6.452, 1.801, 15.982], [9.577, 9.073, 15.728], [4.798, 3.741, 12.202], [5.814, 0.295, 18.12], [6.574, 5.752, 17.762], [7.76, 6.919, 12.108], [2.902, 1.662, 16.032], [1.635, 0.207, 13.163], [0.775, 0.399, 15.348], [0.23, 7.277, 15.84], [4.678, 10.474, 15.849], [4.078, 4.575, 15.389], [9.828, 3.982, 15.894], [1.427, 2.256, 12.373], [5.967, 4.889, 13.479], [8.495, 3.551, 17.756], [4.25, 6.767, 13.999], [8.442, 0.026, 17.8], [8.128, 5.35, 13.4], [0.377, 7.228, 17.964]]}, "structure_after_r2SCAN": {"cell_angstrom": [10.5, 10.5, 29.0], "elements": "O O Si O O O O Si Si O O Si O O O Si O O Si Si Si O O Si O O O Si O O Si Si O O O O O Si Si O O O Si Si O O Si O O Si O O O O O O O O O Si O Si Si O O O O Si Si O O Si Hf O O O Hf Hf O O O Hf O Hf O Hf Hf O O Hf Hf O O O O Hf O O O O Hf Hf O Hf Hf O O O O O O O O O Hf Hf Hf Hf O O O O O Hf O O Hf O O O O Hf O O O Hf Hf O O O Hf O O O O O In O In O O O La In La O In In O O O O In O", "tags": "10001011101011000110110111110011001110110101000100010101111001010000100011221212111121222222212221121212211211221112122212211111111212221122122111111111111111111111", "positions_angstrom": [[8.654, 1.377, 11.131], [0.514, 7.755, 8.058], [7.578, 5.099, 6.097], [5.448, 2.96, 7.451], [0.746, 1.403, 10.521], [6.96, 9.418, 5.88], [2.12, 6.093, 9.238], [7.582, 1.93, 14.464], [3.525, -0.001, 9.412], [1.35, 4.02, 5.512], [2.812, 8.26, 12.232], [0.034, 3.964, 6.497], [8.294, 3.363, 14.403], [3.52, 5.787, 11.538], [3.249, 5.728, 5.743], [6.077, 6.374, 8.35], [7.47, 6.648, 5.523], [9.536, 4.472, 12.138], [9.775, 1.719, 10.003], [3.808, 7.034, 6.507], [7.097, 1.649, 11.444], [6.51, 3.03, 10.871], [5.039, 7.69, 5.678], [6.752, 7.435, 11.008], [3.304, 3.017, 12.974], [7.198, 8.739, 10.114], [6.202, 0.474, 10.81], [5.312, 5.516, 14.434], [6.71, 7.757, 7.784], [0.316, 5.029, 7.688], [6.298, 9.963, 9.56], [3.034, 9.887, 12.415], [4.504, 6.445, 7.881], [2.979, 3.756, 7.584], [8.725, 0.743, 14.755], [4.247, 10.116, 13.414], [9.68, 3.335, 9.718], [4.164, 3.02, 8.408], [10.179, 4.526, 10.717], [7.031, 9.204, 15.726], [4.05, 3.232, 5.26], [10.088, 5.973, 9.951], [5.555, 2.891, 5.844], [8.474, 9.873, 15.684], [9.461, 0.794, 8.691], [3.743, 1.508, 8.816], [9.966, 0.881, 7.161], [4.782, 9.496, 9.246], [0.534, 10.145, 6.849], [2.902, 4.169, 5.992], [2.411, 9.718, 8.588], [6.3, 6.254, 9.928], [6.595, 4.036, 5.332], [6.832, 1.6, 13.065], [0.008, 2.388, 6.884], [5.308, 7.803, 11.675], [1.393, 4.249, 10.89], [6.659, 5.837, 15.261], [3.237, 0.166, 10.986], [0.559, 6.25, 8.699], [9.084, 4.483, 5.931], [4.011, 7.172, 12.356], [1.488, 8.949, 7.502], [3.916, 3.96, 9.835], [8.576, 0.774, 6.351], [6.12, 1.372, 5.669], [6.996, 5.216, 7.632], [7.029, 0.372, 6.606], [2.707, 5.063, 10.316], [2.605, 8.134, 6.616], [6.599, 0.377, 8.23], [6.583, 7.89, 6.159], [2.068, 1.719, 17.836], [5.705, 8.841, 19.497], [6.688, 5.323, 23.232], [1.769, 0.075, 21.426], [4.576, 3.704, 19.1], [2.88, 8.822, 21.708], [0.415, 5.07, 18.895], [9.545, 3.573, 21.228], [0.912, 2.798, 14.02], [2.025, 5.432, 17.762], [0.4, 8.806, 19.282], [9.619, 3.546, 19.119], [4.245, 1.825, 23.197], [1.921, 8.795, 17.867], [0.293, 0.071, 22.814], [4.299, 0.075, 21.232], [9.494, 1.824, 23.188], [2.882, 1.824, 21.717], [8.13, 5.322, 21.704], [9.492, 5.327, 23.184], [6.689, 8.818, 23.233], [3.161, 1.786, 19.559], [1.436, 1.823, 23.24], [5.544, 0.069, 22.817], [4.296, 3.572, 21.233], [3.148, 7.08, 17.644], [0.824, 0.061, 17.527], [7.015, 3.57, 21.426], [4.55, 7.124, 19.133], [5.543, 7.069, 22.811], [0.427, 1.92, 19.153], [5.543, 3.57, 22.818], [8.131, 1.821, 21.71], [8.483, 5.28, 19.586], [1.586, 5.138, 15.756], [1.766, 3.572, 21.427], [5.655, 5.424, 19.229], [8.418, 8.887, 19.524], [9.543, 7.071, 21.221], [7.016, 0.071, 21.423], [5.956, 3.642, 17.526], [9.602, 5.824, 14.801], [7.021, 1.989, 17.768], [0.291, 3.572, 22.816], [7.058, 8.773, 17.947], [2.88, 5.324, 21.711], [1.435, 5.325, 23.234], [9.547, 0.076, 21.226], [5.741, 7.365, 17.465], [4.294, 7.07, 21.227], [6.688, 1.819, 23.237], [4.625, 0.096, 19.218], [5.655, 1.94, 19.314], [3.142, 8.832, 19.587], [9.857, 0.064, 19.056], [3.086, 3.615, 17.575], [3.372, -0.076, 17.627], [3.133, 5.324, 19.564], [0.834, 2.704, 16.54], [0.291, 7.072, 22.808], [8.354, 7.101, 17.615], [1.762, 7.073, 21.416], [4.246, 8.82, 23.183], [8.13, 8.821, 21.703], [2.635, 3.407, 15.089], [1.882, 8.767, 15.721], [7.014, 7.072, 21.415], [1.437, 8.819, 23.233], [9.704, 6.989, 19.063], [9.495, 8.823, 23.178], [4.244, 5.325, 23.188], [8.361, 1.756, 19.425], [6.55, 1.687, 15.682], [9.714, 8.983, 15.221], [4.914, 3.638, 11.914], [6.052, 0.113, 17.719], [6.93, 5.517, 17.363], [7.841, 7.006, 12.063], [2.971, 1.532, 15.713], [1.687, 0.119, 12.952], [0.811, 0.378, 15.053], [0.452, 7.236, 15.384], [4.782, 10.329, 15.533], [4.336, 4.444, 15.103], [10.027, 3.896, 15.468], [1.587, 2.174, 12.153], [5.998, 4.926, 13.047], [8.638, 3.477, 17.329], [4.347, 6.758, 13.89], [8.647, -0.103, 17.283], [8.118, 5.426, 13.354], [0.617, 7.096, 17.498]]}, "run_times": ["melt and quench of 2 cells with the learned potential PET-MAD, 64 runs (164 atoms): 2,007 to 5,425 s each on 4 vCPUs (AMD EPYC, Intel Xeon).", "r²SCAN relaxation, 127 runs (164 atoms): 134 to 1,088 s each on 16 vCPUs (AMD EPYC, Intel Xeon).", "HSE06 single point, 4 runs (164 atoms): 428 to 749 s each on 16 vCPUs (AMD EPYC)."]}